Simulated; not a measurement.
{"title": "Selective deposition: binding and first reactions of CF₃COOH [trifluoroacetic acid] on methylated amorphous SiO₂ (a model of SiOCH), with 2.8 Si–CH₃ and 1.4 OH per nm²", "notation": "A star marks what is bound to the surface.", "series": [{"series": "Selective deposition: CF₃COOH [trifluoroacetic acid] on each surface", "what_changes": "the surface"}, {"series": "Selective deposition: each inhibitor on methylated amorphous SiO₂ (a model of SiOCH), with 2.8 Si–CH₃ and 1.4 OH per nm²", "what_changes": "the inhibitor"}], "method": {"slab": "The slab was cut from a glass that the learned potential PET-MAD-S 1.6 quenched from the melt, and that r²SCAN+rVV10 relaxed to zero stress. Its lower part is held, and the cut bonds there are capped with H or OH. That potential chose which silanols to condense, and CH₃ then took the place of four of the six OH that were left. One OH lies in the open, and the other is sheltered, on a Si that also bears a CH₃. r²SCAN+rVV10 relaxed that, and found none of a learned potential's annealed forms lower. For this record DFT relaxed all but the 34 held atoms of the slab's 109 (Si₂₉C₄H₂₀O₅₆), in a periodic cell of 12.05 by 12.04 Å at 91° (1.45 nm²) that is 30 Å high.", "dft": "Plane-wave PAW DFT, with a cutoff of 570 eV (around which the plane waves fade out), the Γ point alone, Gaussian smearing of 0.01 eV and a dipole correction. Each gas is one molecule in a box, at the same cutoff. Structures were converged on r²SCAN+rVV10's own forces, to 0.03 eV/Å unless a doubt says otherwise, by our optimiser, in which a learned potential only chooses the next point. Each energy is then a single point with a search for lower electronic states, magnetic ones included. The values in HSE06-D3(BJ), optB88-vdW, rev-vdW-DF2 and ωB97M-V are such single points on r²SCAN+rVV10's structures, and not those methods' own minima or saddles.", "search_for_poses": "Poses of the whole molecule were proposed by the learned potential PET-MAD-S 1.6.0 and another learned potential, from 240 starts and by brief heating. DFT relaxed 7 of the lowest. The bound state is the lowest that stayed whole, of those and of the reactions' own starts, and a lower one may exist.", "search_for_reactions": "The sorts of reaction were chosen by rule, from the molecule's groups and the face's sites. Each was searched with the potential PET-MAD (PET-MAD-S 1.6, learned from r²SCAN without spin), with D3(BJ) added, from many docked starts at a few sites of each kind and from the lowest poses, by climbing from half-made bonds and by driving them. A second search with a learned potential proposed further paths. DFT followed the likeliest paths of the likeliest sorts, going by their tops and by how firmly their products are held. A product is its own path's, and a lower one may lie at another site. A saddle has a negative curvature in DFT, and was followed down on both sides. No barrier was searched for between the gas, the bound state and a path's own start. A lower path, or another reaction altogether, may exist.", "warnings": "The optimiser's points go through the program's interface for dynamics, which can warn of a trajectory's energy whenever the search jumps to an unrelated structure. A real change of electronic state at a given structure shows against its single point, and is then listed as a doubt.", "states": "All of these are r²SCAN+rVV10's, unless a key names another method. An atom's number is its place in the cell, and a bonded neighbour is any atom within about 1.3 times the sum of the covalent radii, which at a saddle can be a mere contact. Energies count from the surface before the step, with any arriving gas far away. An imaginary wavenumber is from DFT's curvature along a direction that the optimiser's model gave, so its size is a lower limit. A slab's gap and edges are those of the whole thin slab at its k-points, surface states and underside included, so they aren't the material's own. Where a molecule has no bound empty level, its LUMO is a state of its box. The dipole is the whole cell's, and is positive where its positive end is on top. Lists of vibrations hold the other atoms still, and so can give a smaller imaginary one. Positions are those of the molecule and the atoms that hold it, with the vacuum along +z."}, "known_errors": ["This method's transition states missed our check against measurements: r²SCAN+rVV10 put 18 of 19, mostly of small molecules on silicon and metals, lower against the gas than experiments do, and was off by 0.38 eV on average (76% of their mean size, or 3.7 decades in a rate at 250 °C), and rev-vdW-DF2 by 0.30 eV (59%). A second check judged r²SCAN+rVV10's mean errors by pass marks that we fixed beforehand. Its measurements are mostly of small molecules, and its desorptions mostly of weakly bound ones, near 200 K. The 55 free-energy barriers to desorption from metals were 22% off, mostly too high, which passes, but is no better than guessing one value for all (rev-vdW-DF2 was 30% off, mostly too low, and misses). Without Au and Ag r²SCAN+rVV10's error is 32%, which would miss. The 31 on bare oxides and graphite were 18% off, which passes (rev-vdW-DF2 was 29% off, and misses). The 20 prefactors of desorption were 1.5 decades off, mostly too high, which only just passes, but is no better than guessing one value for all. The 16 free-energy barriers to a first reaction on metals were 26% off, mostly too low, which misses (rev-vdW-DF2 was 26% off, mostly too low, and misses). The 14 free-energy barriers to a layer's decomposition on metals were 51% off, mostly too high, which misses, and is no better than guessing one value for all (rev-vdW-DF2 was 50% off, and misses). The worst was four times too high, in a perfect layer that left its fragments no free site, and 3 more layers gave no value. The 10 chances that a precursor reacts at a collision were 4.2 decades off, too high in 8, which misses, and is no better than guessing one value for all (rev-vdW-DF2 was 4.0 decades off, too high in 8, and misses). About half of those references are our estimates from the dose that saturates a face, whereas the calculation is for its best site. The 12 chances that H₂ or CH₄ reacts at a collision with a metal were 1.6 decades off, too high in 12, which passes (rev-vdW-DF2 was 1.0 decades off, too high in 10, and passes). The 43 full layers' densities were 27% off, which misses. On metals the outcome was right for 42 of 43 molecules that react on heating, and 18 of 27 that leave whole, which misses. Another 5 of its slowest cases hadn't ended. No rate was checked for a precursor of Mo, Ru or Hf, on a native oxide, or for any precursor on a layer.", "In r²SCAN+rVV10, 39 bound states moved by 0.02 eV on average (1% of the binding), and by 0.2 eV at most. The tops of 34 fastest reactions moved by 0.11 eV (11% of the barrier): four were lower by 0.1 to 0.5 eV, and three were higher, the worst by 0.8 and 1.2 eV. Once a slower reaction's top fell by 0.5 eV, which made it the fastest. Both searches share their potentials and their rules for sites, so they can miss the same path.", "Outside the rates, energies are electronic ones, extrapolated to no smearing, with no zero-point, thermal or entropy terms and no spin–orbit coupling. They hold for this slab and coverage, and the slab's size wasn't varied for this case.", "The face is one ideal slab, without steps, defects or impurities other than any that its description names, and it carries one such molecule in each cell.", "These are calculated steps on ideal slabs, and no forecast of whether or where a film grows, even where the methods agree. A rule that we built on such steps called 22 of 50 published cases of selective deposition rightly (44%), where always saying “no selectivity” gets 25.", "The SiOCH slab may not be in its lowest form. "], "doubts": ["This is one patch of 1.5 nm² of one glass, whose sites differ from each other and from other patches'. It has strained small rings, and hollows about 5 Å deep. Its methyls are all on top, where a real low-k film also has them inside, and often pores."], "binding": {"value": {"quantity": "adsorption energy, which is negative where it binds. With its sign turned it's the barrier to desorption, if none lies in the way of adsorption", "eV": {"r²SCAN+rVV10": -0.83, "HSE06-D3(BJ)": -0.8, "optB88-vdW": -0.88, "rev-vdW-DF2": -0.76, "ωB97M-V": -0.79}, "agreement": "The slab's 5 methods with dispersion agree on the sign, and span 0.12 eV, or 14% of r²SCAN+rVV10's value."}, "relaxed_poses_above_the_lowest_in_r²SCAN+rVV10_eV": "0.00 (it reacted), 0.03 (it reacted), 0.92, 0.92, 0.92, 0.92, 1.06. These are the relaxations' own energies, before any search for a lower magnetic state.", "held_by": "1 hydrogen bond between its H and the face's O and 1 hydrogen bond between its O and the face's H", "shortest_distances_Å": {"its H to the face's O": 1.76, "its O to the face's H": 1.83}, "states": {"the surface alone": {"bonded_neighbours_Å": {"O76": "Si67 1.60, Si69 1.62", "H107": "O106 0.96"}, "bader_charges_e": {"O76": -1.67, "H107": 0.61}, "gap_eV": {"r²SCAN+rVV10": 6.29, "HSE06-D3(BJ)": 7.33}, "band_edges_from_the_vacuum_eV": {"r²SCAN+rVV10": {"highest_filled": -7.73, "lowest_empty": -1.43}, "HSE06-D3(BJ)": {"highest_filled": -8.57, "lowest_empty": -1.24}}, "dipole_e_Å": -0.13}, "the free molecule": {"bonded_neighbours_Å": {"O112": "C111 1.19", "F114": "C113 1.34", "H117": "O110 0.97"}, "bader_charges_e": {"O112": -1.18, "F114": -0.66, "H117": 0.61}, "homo_lumo_gap_eV": {"r²SCAN+rVV10": 5.75, "HSE06-D3(BJ)": 7.22}}, "the bound molecule": {"bonded_neighbours_Å": {"O76": "Si67 1.62, Si69 1.65", "H107": "O106 0.97", "O112": "C111 1.21", "F114": "C113 1.34", "H117": "O110 0.99"}, "bader_charges_e": {"O76": -1.67, "H107": 0.65, "O112": -1.21, "F114": -0.66, "H117": 0.66, "sum over the atoms from the gas": -0.02}, "gap_eV": {"r²SCAN+rVV10": 5.63, "HSE06-D3(BJ)": 6.97}, "dipole_e_Å": -0.28}}, "vibrations": {"method": "r²SCAN+rVV10, harmonic, with imaginary wavenumbers written as negative", "moving_atoms": "C2H2F3O3", "zero_point_energy_less_the_reactants_eV": 0.04, "wavenumbers_per_cm": [3495, 3255, 1788, 1471, 1302, 1207, 1182, 1144, 948, 922, 858, 811, 768, 702, 608, 593, 577, 514, 433, 402, 351, 266, 250, 114, 83, 71, 47, 40, 28, 13]}, "positions_Å": "Si67 15.57 -1.76 13.95; Si69 18.20 -0.77 14.39; O76 16.72 -1.24 14.96; O106 11.09 0.90 15.91; H107 12.05 0.76 15.96; O110 15.94 0.64 16.81; C111 14.68 0.96 16.70; O112 13.85 0.47 15.97; C113 14.34 2.12 17.66; F114 14.96 3.24 17.25; F115 13.03 2.35 17.68; F116 14.75 1.86 18.91; H117 16.18 -0.06 16.14"}, "reactions": [{"sort": "condensation of its O–H with the face's O–H group", "equation": "OH* + CF₃COOH → O₂CCF₃* + H₂O", "reacting_bonds": {"where_the_path's_search_began": "in place of an OH bonded to one Si, with the acid's other oxygen binding", "bonds_to_form": ["H117–O106", "Si71–O112"], "bonds_to_break": ["O110–H117", "Si71–O106"]}, "outcome": "One saddle was found on the path.", "values": [{"quantity": "barrier, from the bound molecule to the highest saddle", "eV": {"r²SCAN+rVV10": 1.01, "HSE06-D3(BJ)": 1.09, "optB88-vdW": 1.03, "rev-vdW-DF2": 1.04, "ωB97M-V": 0.97}, "agreement": "The slab's 5 methods with dispersion span 0.12 eV, or 12% of r²SCAN+rVV10's value."}, {"quantity": "energy of the highest saddle, from the reactants apart", "eV": {"r²SCAN+rVV10": 0.18, "HSE06-D3(BJ)": 0.29, "optB88-vdW": 0.15, "rev-vdW-DF2": 0.28, "ωB97M-V": 0.18}, "agreement": "The slab's 5 methods with dispersion agree on the sign, and span 0.14 eV, or 78% of r²SCAN+rVV10's value."}, {"quantity": "reaction energy with all the products on the surface, from the reactants apart", "eV": {"r²SCAN+rVV10": -0.42, "HSE06-D3(BJ)": -0.33, "optB88-vdW": -0.49, "rev-vdW-DF2": -0.3, "ωB97M-V": -0.44}, "agreement": "The slab's 5 methods with dispersion agree on the sign, and span 0.19 eV, or 45% of r²SCAN+rVV10's value."}, {"quantity": "reaction energy with the by-product in the gas, from the reactants apart", "eV": {"r²SCAN+rVV10": -0.03, "HSE06-D3(BJ)": -0.01, "optB88-vdW": -0.07, "rev-vdW-DF2": 0.03, "ωB97M-V": -0.07}, "agreement": "The slab's 5 methods with dispersion lie on both sides of zero, and span 0.10 eV."}, {"quantity": "desorption energy of the by-product, which includes the surface's relaxation afterwards, with no barrier searched for", "eV": {"r²SCAN+rVV10": 0.4, "HSE06-D3(BJ)": 0.32, "optB88-vdW": 0.41, "rev-vdW-DF2": 0.33, "ωB97M-V": 0.37}, "agreement": "The slab's 5 methods with dispersion agree on the sign, and span 0.09 eV, or 22% of r²SCAN+rVV10's value."}], "states": [{"state": "the path's start", "is": "a minimum", "energy_eV": -0.68, "lengths_Å": {"H117–O106": 1.71, "Si71–O112": 3.7, "O110–H117": 0.99, "Si71–O106": 1.64}, "bonded_neighbours_Å": {"Si71": "O78 1.61, O65 1.61, O66 1.63, O106 1.64", "O106": "H107 0.96, Si71 1.64", "O110": "H117 0.99, C111 1.32", "O112": "C111 1.20", "H117": "O110 0.99"}, "bader_charges_e": {"Si71": 3.36, "O106": -1.43, "O110": -1.19, "O112": -1.2, "H117": 0.65, "sum over the atoms from the gas": -0.05}, "gap_eV": {"r²SCAN+rVV10": 5.72, "HSE06-D3(BJ)": 6.88}, "dipole_e_Å": -0.34}, {"state": "the saddle", "is": "a saddle", "energy_eV": 0.18, "lengths_Å": {"H117–O106": 0.97, "Si71–O112": 1.71, "O110–H117": 1.94, "Si71–O106": 2.3}, "angles_deg": {"O110–H117–O106": 127, "Si71–O106–H117": 112, "O106–Si71–O112": 76}, "imaginary_wavenumber_per_cm": 119, "bonded_neighbours_Å": {"Si71": "O78 1.63, O66 1.64, O65 1.64, O112 1.71", "O106": "H107 0.96, H117 0.97", "O110": "C111 1.20", "O112": "C111 1.31, Si71 1.71", "H117": "O106 0.97"}, "bader_charges_e": {"Si71": 3.35, "O106": -1.22, "O110": -1.19, "O112": -1.39, "H117": 0.63}, "gap_eV": {"r²SCAN+rVV10": 5.55, "HSE06-D3(BJ)": 6.93}, "dipole_e_Å": -0.39}, {"state": "the path's end", "is": "a minimum", "energy_eV": -0.42, "lengths_Å": {"H117–O106": 0.96, "Si71–O112": 1.67, "O110–H117": 2.66, "Si71–O106": 4.6}, "bonded_neighbours_Å": {"Si71": "O78 1.60, O65 1.61, O66 1.63, O112 1.67", "O106": "H117 0.96, H107 0.96", "O110": "C111 1.20", "O112": "C111 1.33, Si71 1.67", "H117": "O106 0.96"}, "bader_charges_e": {"Si71": 3.35, "O106": -1.16, "O110": -1.2, "O112": -1.4, "H117": 0.58}, "gap_eV": {"r²SCAN+rVV10": 5.43, "HSE06-D3(BJ)": 6.94}, "dipole_e_Å": -0.44}, {"state": "the surface after the step", "is": "a minimum", "lengths_Å": {"Si71–O112": 1.68}, "bonded_neighbours_Å": {"Si71": "O78 1.59, O65 1.61, O66 1.62, O112 1.68", "O110": "C111 1.20", "O112": "C111 1.32, Si71 1.68"}, "bader_charges_e": {"Si71": 3.35, "O110": -1.19, "O112": -1.4}, "gap_eV": {"r²SCAN+rVV10": 5.57, "HSE06-D3(BJ)": 6.92}, "band_edges_from_the_vacuum_eV": {"r²SCAN+rVV10": {"highest_filled": -7.9, "lowest_empty": -2.33}, "HSE06-D3(BJ)": {"highest_filled": -8.75, "lowest_empty": -1.82}}, "dipole_e_Å": -0.25}, {"state": "the leaving gas", "is": "a molecule of H₂O", "lengths_Å": {"H117–O106": 0.96}, "bonded_neighbours_Å": {"O106": "H107 0.96, H117 0.96", "H117": "O106 0.96"}, "bader_charges_e": {"O106": -1.14, "H117": 0.57}, "homo_lumo_gap_eV": {"r²SCAN+rVV10": 7.22, "HSE06-D3(BJ)": 7.97}}], "vibrations_at_its_top": {"method": "r²SCAN+rVV10, harmonic, with imaginary wavenumbers written as negative", "moving_atoms": "C2H2F3O4Si", "zero_point_energy_less_the_reactants_eV": 0.03, "wavenumbers_per_cm": [3795, 3650, 1785, 1571, 1372, 1219, 1169, 1138, 1057, 882, 794, 754, 733, 668, 624, 600, 528, 521, 486, 472, 433, 425, 373, 329, 313, 279, 254, 208, 159, 151, 132, 72, 34, 22, 18, -109]}, "positions_Å": {"the saddle": "O65 10.76 1.80 13.45; O66 10.63 -0.82 13.89; Si71 10.34 0.65 14.53; O78 8.77 1.05 14.69; O106 12.53 1.16 15.01; H107 13.05 1.55 14.30; O110 12.28 -1.02 16.48; C111 11.25 -0.50 16.85; O112 10.49 0.36 16.22; C113 10.64 -0.82 18.23; F114 10.50 0.31 18.95; F115 9.43 -1.37 18.09; F116 11.41 -1.66 18.91; H117 13.01 0.39 15.37", "the surface after the step": "O65 10.77 1.81 13.42; O66 10.60 -0.81 13.90; Si71 10.26 0.68 14.44; O78 8.74 1.00 14.81; O110 13.14 0.35 15.28; C111 12.34 0.71 16.10; O112 11.04 0.90 15.91; C113 12.71 1.02 17.56; F114 12.47 2.31 17.84; F115 11.99 0.27 18.41; F116 14.00 0.78 17.78"}}, {"sort": "scission of its O–H bond", "equation": "CF₃COOH → O₂CCF₃* + H*, opening one of the face's Si–O bonds", "reacting_bonds": {"where_the_path's_search_began": "with the molecule's H brought to an O atom bonded to two Si, and its O to a Si atom bonded to one C and three O, across the bond between those", "bonds_to_form": ["H117–O70", "O112–Si72"], "bonds_to_break": ["O110–H117", "O70–Si72"]}, "outcome": "One saddle was found on the path.", "values": [{"quantity": "barrier, from the bound molecule to the highest saddle", "eV": {"r²SCAN+rVV10": 1.61, "HSE06-D3(BJ)": 1.67, "optB88-vdW": 1.54, "rev-vdW-DF2": 1.54, "ωB97M-V": 1.59}, "agreement": "The slab's 5 methods with dispersion span 0.13 eV, or 8% of r²SCAN+rVV10's value."}, {"quantity": "energy of the highest saddle, from the reactants apart", "eV": {"r²SCAN+rVV10": 0.77, "HSE06-D3(BJ)": 0.87, "optB88-vdW": 0.66, "rev-vdW-DF2": 0.78, "ωB97M-V": 0.8}, "agreement": "The slab's 5 methods with dispersion agree on the sign, and span 0.21 eV, or 27% of r²SCAN+rVV10's value."}, {"quantity": "reaction energy with all the products on the surface, from the reactants apart", "eV": {"r²SCAN+rVV10": 0.14, "HSE06-D3(BJ)": 0.17, "optB88-vdW": 0.02, "rev-vdW-DF2": 0.17, "ωB97M-V": 0.14}, "agreement": "The slab's 5 methods with dispersion agree on the sign, and span 0.15 eV, or 107% of r²SCAN+rVV10's value."}], "states": [{"state": "the saddle", "is": "a saddle", "energy_eV": 0.77, "lengths_Å": {"H117–O70": 0.99, "O112–Si72": 1.77, "O110–H117": 1.66, "O70–Si72": 2.29}, "angles_deg": {"O110–H117–O70": 152, "Si72–O70–H117": 105, "O70–Si72–O112": 77}, "imaginary_wavenumber_per_cm": 105, "bonded_neighbours_Å": {"O70": "H117 0.99, Si79 1.65", "Si72": "O108 1.63, O60 1.65, O112 1.77, C102 1.86", "O110": "C111 1.22", "O112": "C111 1.29, Si72 1.77", "H117": "O70 0.99"}, "bader_charges_e": {"O70": -1.49, "Si72": 3.21, "O110": -1.2, "O112": -1.39, "H117": 0.65, "sum over the atoms from the gas": -0.21}, "gap_eV": {"r²SCAN+rVV10": 5.48, "HSE06-D3(BJ)": 6.72}, "dipole_e_Å": -0.39}, {"state": "the path's end", "is": "a minimum", "energy_eV": 0.14, "lengths_Å": {"H117–O70": 0.98, "O112–Si72": 1.72, "O110–H117": 1.75, "O70–Si72": 3.19}, "bonded_neighbours_Å": {"O70": "H117 0.98, Si79 1.62", "Si72": "O108 1.61, O60 1.63, O112 1.72, C102 1.84", "O110": "C111 1.21", "O112": "C111 1.31, Si72 1.72", "H117": "O70 0.98"}, "bader_charges_e": {"O70": -1.49, "Si72": 3.23, "O110": -1.2, "O112": -1.41, "H117": 0.66, "sum over the atoms from the gas": -0.21}, "gap_eV": {"r²SCAN+rVV10": 5.47, "HSE06-D3(BJ)": 6.81}, "dipole_e_Å": -0.34}]}, {"sort": "a reaction in which the face's Si–C bond parts", "equation": "CF₃COOH → C₂HO₂F₃(CH₃)*, with what it took from the face in brackets", "reacting_bonds": {"where_the_path's_search_began": "as in a pose that reacted while it was relaxed", "bonds_to_form": ["O112–Si79", "C111–C90"], "bonds_to_break": ["Si79–C90"]}, "outcome": "One saddle was found on the path.", "values": [{"quantity": "barrier, from the bound molecule to the highest saddle", "eV": {"r²SCAN+rVV10": 2.68, "HSE06-D3(BJ)": 2.88, "optB88-vdW": 2.78, "rev-vdW-DF2": 2.7, "ωB97M-V": 2.82}, "agreement": "The slab's 5 methods with dispersion span 0.20 eV, or 7% of r²SCAN+rVV10's value."}, {"quantity": "energy of the highest saddle, from the reactants apart", "eV": {"r²SCAN+rVV10": 1.85, "HSE06-D3(BJ)": 2.08, "optB88-vdW": 1.9, "rev-vdW-DF2": 1.94, "ωB97M-V": 2.03}, "agreement": "The slab's 5 methods with dispersion agree on the sign, and span 0.23 eV, or 12% of r²SCAN+rVV10's value."}, {"quantity": "reaction energy with all the products on the surface, from the reactants apart", "eV": {"r²SCAN+rVV10": -1.72, "HSE06-D3(BJ)": -1.62, "optB88-vdW": -1.59, "rev-vdW-DF2": -1.47, "ωB97M-V": -1.75}, "agreement": "The slab's 5 methods with dispersion agree on the sign, and span 0.28 eV, or 16% of r²SCAN+rVV10's value."}], "notes": ["Where two minima follow each other on the path, the saddle between them wasn't located. They can differ in conformation or in bonding."], "states": [{"state": "the saddle", "is": "a saddle", "energy_eV": 1.85, "lengths_Å": {"O112–Si79": 1.81, "C111–C90": 2.08, "Si79–C90": 2.11}, "angles_deg": {"C90–Si79–O112": 84, "Si79–C90–C111": 72}, "imaginary_wavenumber_per_cm": 505, "bonded_neighbours_Å": {"Si79": "O80 1.65, O70 1.67, O68 1.73, O112 1.81, C90 2.11", "C90": "H91 1.09, H93 1.09, H92 1.10, Si79 2.11", "C111": "O112 1.29, O110 1.30, C113 1.54", "O112": "C111 1.29, Si79 1.81"}, "bader_charges_e": {"Si79": 3.27, "C90": -0.61, "C111": 1.62, "O112": -1.38, "sum over the atoms from the gas": -0.33}, "gap_eV": {"r²SCAN+rVV10": 4.24, "HSE06-D3(BJ)": 5.24}, "dipole_e_Å": -0.27}, {"state": "the path's end", "is": "a minimum", "energy_eV": -1.72, "lengths_Å": {"O112–Si79": 1.61, "C111–C90": 1.51, "Si79–C90": 3.39}, "bonded_neighbours_Å": {"Si79": "O112 1.61, O70 1.62, O80 1.63, O68 1.65", "C90": "H91 1.09, H92 1.09, H93 1.09, C111 1.51", "C111": "O112 1.39, O110 1.41, C90 1.51, C113 1.54", "O112": "C111 1.39, Si79 1.61"}, "bader_charges_e": {"Si79": 3.34, "C90": 0.03, "C111": 1.14, "O112": -1.45, "sum over the atoms from the gas": -0.96}, "gap_eV": {"r²SCAN+rVV10": 5.88, "HSE06-D3(BJ)": 6.98}, "dipole_e_Å": -0.66}]}], "rates": {"about": "Rates are by transition-state theory, from each named method's energies on r²SCAN+rVV10's structures, with a value for each temperature. The spread is the range of the methods' logarithms. rev-vdW-DF2 and optB88-vdW are close kin, so their agreement shows little. Gases are ideal, with their translation, rigid rotation, symmetry number and spin. Calculated vibrations are r²SCAN+rVV10's harmonic ones, of the whole molecule and of the surface's light atoms that it engages. A small imaginary one counts as real, and any under 50 cm⁻¹ is raised to that. Estimated vibrations come from a rule of ours, which turns a gas's rigid motions into soft vibrations and is fitted to calculated ones, so their prefactors are only typical ones. On 919 calculated states, most of them outside that fit, it misses the free energy's thermal part by 12% on average (about 13-fold in a rate at 280 °C), and by far more with bulky ligands, so it's shifted to match a like calculated state where there is one. Every site is taken to cover 0.2 nm², to match the calculated one, to ignore its neighbours and to trap each molecule that strikes it while it's empty. Desorption follows from that by detailed balance. “At once” marks a constant over kT/h, about 10¹³ s⁻¹, where this theory fails and no spread is given. A reaction's rate is how fast an unreacted site is converted for good, if that were its only reaction. A product can fall back until its by-product leaves, or until a further step uses it up, which is assumed to take a second. Only the time that a site spends unreacted is counted, so a rate can exceed that step's. The rate includes the wait for a molecule, so it can't exceed the collisions, and methods that all reach that limit may still differ on the barrier. Tunnelling, other conformers and a weakly bound molecule's free gliding are left out, so the spread isn't the whole error. These are single steps on an ideal face, and not rates of growth.", "celsius": [150, 250, 350, 450], "gas_pressure_Pa": 10, "log10_collisions_with_a_site_per_second": [4.4, 4.3, 4.3, 4.3], "the_whole_molecule": {"vibrations": "calculated", "entropy_of_adsorption_J_per_mol_K_at_250_C_and_1_bar": -180, "desorption": {"log10_prefactor_per_second_at_250_C": 17.5, "arrhenius_activation_energy_eV_at_250_C": {"r²SCAN+rVV10": 0.73, "rev-vdW-DF2": 0.66, "optB88-vdW": 0.79, "HSE06-D3(BJ)": 0.71, "ωB97M-V": 0.69}, "log10_rate_constant_per_second": {"r²SCAN+rVV10": [8.8, 10.4, 11.6, 12.4], "rev-vdW-DF2": [9.6, 11.2, 12.2, 12.9], "optB88-vdW": [8.2, 10.0, 11.2, 12.0], "HSE06-D3(BJ)": [9.1, 10.7, 11.8, 12.6], "ωB97M-V": [9.3, 10.9, 11.9, 12.7], "spread": [1.4, 1.2, 1.0, 0.9]}}, "log10_share_of_sites_taken_if_it_did_not_react": {"r²SCAN+rVV10": [-4.4, -6.1, -7.3, -8.1], "rev-vdW-DF2": [-5.3, -6.8, -7.9, -8.6], "optB88-vdW": [-3.8, -5.6, -6.9, -7.7], "HSE06-D3(BJ)": [-4.7, -6.4, -7.5, -8.3], "ωB97M-V": [-4.9, -6.5, -7.6, -8.4], "spread": [1.5, 1.2, 1.0, 0.9]}}, "reactions": [{"equation": "OH* + CF₃COOH → O₂CCF₃* + H₂O", "vibrations": "calculated", "over_its_transition_state_from_the_bound_molecule": {"log10_prefactor_per_second_at_250_C": 12.2, "arrhenius_activation_energy_eV_at_250_C": {"r²SCAN+rVV10": 1.02, "rev-vdW-DF2": 1.05, "optB88-vdW": 1.04, "HSE06-D3(BJ)": 1.11, "ωB97M-V": 0.98}, "log10_rate_constant_per_second": {"r²SCAN+rVV10": [0.0, 2.4, 3.9, 5.1], "rev-vdW-DF2": [-0.3, 2.1, 3.7, 4.9], "optB88-vdW": [-0.2, 2.2, 3.8, 5.0], "HSE06-D3(BJ)": [-0.9, 1.6, 3.3, 4.5], "ωB97M-V": [0.5, 2.8, 4.3, 5.4], "spread": [1.4, 1.2, 1.0, 0.9]}}, "log10_reverse_rate_constant_per_second": {"r²SCAN+rVV10": [3.7, 5.1, 6.0, 6.7], "rev-vdW-DF2": [3.9, 5.2, 6.1, 6.8], "optB88-vdW": [3.3, 4.8, 5.7, 6.5], "HSE06-D3(BJ)": [3.4, 4.8, 5.8, 6.5], "ωB97M-V": [3.5, 4.9, 5.8, 6.5], "spread": [0.6, 0.4, 0.4, 0.3]}, "desorption_of_its_by_product": {"log10_prefactor_per_second_at_250_C": 14.8, "arrhenius_activation_energy_eV_at_250_C": {"r²SCAN+rVV10": 0.28, "rev-vdW-DF2": 0.22, "optB88-vdW": 0.3, "HSE06-D3(BJ)": 0.21, "ωB97M-V": 0.26}, "log10_rate_constant_per_second": {"r²SCAN+rVV10": [11.4, 12.0, 12.5, 12.8], "rev-vdW-DF2": [12.1, 12.7, 13.0, "at once"], "optB88-vdW": [11.2, 11.9, 12.3, 12.6], "HSE06-D3(BJ)": [12.3, 12.8, 13.1, "at once"], "ωB97M-V": [11.7, 12.3, 12.7, 12.9], "spread": [1.1, 0.9, 0.8, null]}}, "log10_chance_that_a_colliding_molecule_reacts_before_it_leaves": {"r²SCAN+rVV10": [-8.7, -8.1, -7.6, -7.3], "rev-vdW-DF2": [-9.9, -9.1, -8.4, -8.0], "optB88-vdW": [-8.3, -7.8, -7.3, -7.0], "HSE06-D3(BJ)": [-10.0, -9.2, -8.5, -8.0], "ωB97M-V": [-8.7, -8.1, -7.6, -7.3], "spread": [1.7, 1.4, 1.2, 1.0]}, "log10_rate_per_site_per_second_if_it_were_the_only_reaction": {"r²SCAN+rVV10": [-4.3, -3.8, -3.3, -3.0], "rev-vdW-DF2": [-5.5, -4.7, -4.1, -3.7], "optB88-vdW": [-3.9, -3.4, -3.1, -2.8], "HSE06-D3(BJ)": [-5.7, -4.8, -4.2, -3.8], "ωB97M-V": [-4.3, -3.8, -3.3, -3.0], "spread": [1.8, 1.4, 1.1, 1.0]}}, {"equation": "CF₃COOH → O₂CCF₃* + H*, opening one of the face's Si–O bonds", "note": "By r²SCAN+rVV10 at 150 °C its product mostly falls back, so its rate rests on the assumed further step, and would be higher if that is quicker.", "vibrations": "calculated and estimated", "over_its_transition_state_from_the_bound_molecule": {"log10_prefactor_per_second_at_250_C": 12.2, "log10_rate_constant_per_second": {"r²SCAN+rVV10": [-7.0, -3.3, -0.8, 1.0], "rev-vdW-DF2": [-6.2, -2.7, -0.3, 1.4], "optB88-vdW": [-6.3, -2.8, -0.4, 1.4], "HSE06-D3(BJ)": [-7.8, -4.0, -1.4, 0.5], "ωB97M-V": [-6.9, -3.2, -0.8, 1.0], "spread": [1.6, 1.3, 1.1, 0.9]}}, "log10_rate_per_site_per_second_if_it_were_the_only_reaction": {"r²SCAN+rVV10": [-16.4, -16.0, -15.7, -15.5], "rev-vdW-DF2": [-16.9, -16.4, -16.0, -15.8], "optB88-vdW": [-15.0, -14.9, -14.8, -14.7], "HSE06-D3(BJ)": [-16.7, -16.3, -16.0, -15.7], "ωB97M-V": [-16.4, -16.0, -15.7, -15.5], "spread": [1.9, 1.5, 1.2, 1.1]}}, {"equation": "CF₃COOH → C₂HO₂F₃(CH₃)*, with what it took from the face in brackets", "vibrations": "calculated and estimated", "over_its_transition_state_from_the_bound_molecule": {"log10_prefactor_per_second_at_250_C": 12.2, "log10_rate_constant_per_second": {"r²SCAN+rVV10": [-19.9, -13.7, -9.6, -6.6], "rev-vdW-DF2": [-20.1, -13.9, -9.7, -6.7], "optB88-vdW": [-21.0, -14.7, -10.3, -7.2], "HSE06-D3(BJ)": [-22.2, -15.6, -11.2, -7.9], "ωB97M-V": [-21.5, -15.1, -10.7, -7.5], "spread": [2.3, 1.9, 1.6, 1.3]}}, "log10_rate_per_site_per_second_if_it_were_the_only_reaction": {"r²SCAN+rVV10": [-24.2, -19.9, -16.8, -14.7], "rev-vdW-DF2": [-25.3, -20.7, -17.6, -15.3], "optB88-vdW": [-24.8, -20.3, -17.2, -15.0], "HSE06-D3(BJ)": [-27.0, -22.0, -18.7, -16.2], "ωB97M-V": [-26.4, -21.6, -18.3, -15.9], "spread": [2.8, 2.1, 1.9, 1.5]}}]}, "run_times": ["placing of the adsorbate's starts, by geometry alone: 4 s on 4 vCPUs (AMD EPYC).", "relaxations with a learned potential, and not DFT, 2 runs (117 atoms): 1 to 49 s each on one shared H100.", "anneals by molecular dynamics, and relaxations with a learned potential, and not DFT, 4 runs (114 to 117 atoms): 27 to 85 s each on one shared H100.", "search for poses with the learned potential PET-MAD-S 1.6.0 and D3 (117 atoms): 2,190 s on 16 vCPUs (AMD EPYC).", "r²SCAN+rVV10 relaxation, with the learned potential PET-MAD choosing the steps, 15 runs (109 to 117 atoms): 40 to 115 s each on 16 vCPUs (AMD EPYC, Intel Xeon).", "r²SCAN+rVV10 single point, with a search for lower electronic states, 19 runs (109 to 117 atoms): 52 to 112 s each on 16 vCPUs (AMD EPYC, Intel Xeon).", "r²SCAN+rVV10 relaxation of a molecule in the DFT code, with the learned potential PET-MAD choosing the steps, 2 runs (3 to 8 atoms): 21 to 43 s each on 8 vCPUs (AMD EPYC, Intel Xeon).", "r²SCAN+rVV10 single point of a molecule in the DFT code, with a search for lower electronic states, 2 runs (3 to 8 atoms): 18 to 37 s each on 8 vCPUs (AMD EPYC, Intel Xeon).", "search for the step's paths with the learned potential PET-MAD and D3(BJ), 2 runs (117 atoms): 6,309 to 6,432 s each on 16 vCPUs (AMD EPYC).", "first guesses at the step's saddles with the learned potential PET-MAD and D3(BJ), 2 runs (117 atoms): 386 to 503 s each on 16 vCPUs (AMD EPYC, Intel Xeon).", "searches for saddles and their ends with a learned potential, and not DFT, 6 runs (117 atoms): 28 to 249 s each on one shared H100.", "turning groups about their bonds, with no energies, 2 runs: 2 to 3 s each on 4 vCPUs (AMD EPYC).", "checks of the proposed structures with the learned potential PET-MAD and D3(BJ), 2 runs (117 atoms): 183 to 496 s each on 8 vCPUs (AMD EPYC).", "r²SCAN+rVV10 search for saddles and their ends in the DFT code, with the learned potential PET-MAD choosing the steps, 3 runs (117 atoms): 1,416 to 2,092 s each on 16 vCPUs (AMD EPYC).", "rev-vdW-DF2 single point of a molecule in the DFT code, with a search for lower electronic states, 2 runs (3 to 8 atoms): 17 to 27 s each on 8 vCPUs (AMD EPYC, Intel Xeon).", "optB88-vdW single point of a molecule in the DFT code, with a search for lower electronic states, 2 runs (3 to 8 atoms): 18 to 27 s each on 8 vCPUs (AMD EPYC, Intel Xeon).", "HSE06-D3(BJ) single point of a molecule in the DFT code, with a search for lower electronic states, 2 runs (3 to 8 atoms): 27 to 41 s each on 8 vCPUs (Intel Xeon).", "ωB97M-V single point of a molecule in the DFT code, with a search for lower electronic states, 2 runs (3 to 8 atoms): 91 to 117 s each on 8 vCPUs (Intel Xeon).", "rev-vdW-DF2 single point, with a search for lower electronic states, 2 runs (109 to 117 atoms): 54 to 63 s each on 16 vCPUs (AMD EPYC).", "optB88-vdW single point, with a search for lower electronic states, 2 runs (109 to 117 atoms): 51 to 59 s each on 16 vCPUs (AMD EPYC).", "HSE06-D3(BJ) single point, with a search for lower electronic states, 2 runs (109 to 117 atoms): 13 to 19 s each on one H200.", "ωB97M-V single point, with a search for lower electronic states, 2 runs (109 to 117 atoms): 30 to 32 s each on one H200.", "rev-vdW-DF2 single points on 4 structures in the DFT code, with a search for lower electronic states (117 atoms): 172 s on 16 vCPUs (AMD EPYC).", "optB88-vdW single points on 4 structures in the DFT code, with a search for lower electronic states (117 atoms): 146 s on 16 vCPUs (AMD EPYC).", "HSE06-D3(BJ) single points on 4 structures in the DFT code, with a search for lower electronic states (117 atoms): 47 s on one H200.", "ωB97M-V single points on 4 structures in the DFT code, with a search for lower electronic states (117 atoms): 109 s on one H200.", "rev-vdW-DF2 single points on 3 structures in the DFT code, with a search for lower electronic states, 2 runs (117 atoms): 144 to 273 s each on 16 vCPUs (AMD EPYC).", "optB88-vdW single points on 3 structures in the DFT code, with a search for lower electronic states, 2 runs (117 atoms): 117 s each on 16 vCPUs (AMD EPYC).", "HSE06-D3(BJ) single points on 3 structures in the DFT code, with a search for lower electronic states, 2 runs (117 atoms): 37 s each on one H200.", "ωB97M-V single points on 3 structures in the DFT code, with a search for lower electronic states, 2 runs (117 atoms): 79 to 93 s each on one H200.", "r²SCAN+rVV10 force constants by finite differences in the DFT code, 7 runs (109 to 117 atoms): 144 to 946 s each on 16 vCPUs (AMD EPYC, Intel Xeon).", "r²SCAN+rVV10 force constants by finite differences in the DFT code, 2 runs (3 to 8 atoms): 110 to 187 s each on 8 vCPUs (AMD EPYC, Intel Xeon)."]}